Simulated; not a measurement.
{"formula": "Lu3AlO6", "space_group": "Cmc2_1", "property": "infrared spectrum", "method": {"name": "r²SCAN, from the harmonic vibrations at Γ and the Born charges", "program": "dft", "known_error": "In our tests of r²SCAN on 200 measured infrared and Raman lines of 41 crystals, half of the frequencies were within 1.6% and nine in ten within 7%, soft ones worst, but no intensity was compared with a measurement."}, "notes": ["By symmetry, the optical modes are 13A2, seen in Raman spectra alone; and 16A1 + 12B1 + 16B2, seen in both Raman and infrared spectra.", "Only a few kinds of bond are examined in naming a mode's motion, so it may also stretch others.", "The lines are at their harmonic, transverse frequencies. Stability away from Γ wasn't calculated. Intensities are areas, averaged over directions and for a mole of the formula as it's written. A relative one has the largest as 100, and is null where symmetry forbids the line. Brackets give the direction of the field that is absorbed. Only the main shares of the kinetic energy are given.", "The remaining notes are on the crystal's structure and ground state.", "The gap in r²SCAN is typically 20 to 30% too narrow, by our tests."], "structure": {"cell": {"a": 8.642, "b": 10.806, "c": 5.269}, "sites": [["Lu", "4a", 0, 0.1023, 0], ["Lu", "8b", 0.192, 0.3947, 0.0486], ["Al", "4a", 0, 0.3049, 0.5818], ["O", "4a", 0, 0.2852, 0.2499], ["O", "4a", 0, 0.4572, 0.7091], ["O", "8b", 0.1553, 0.2367, 0.7508], ["O", "8b", 0.1609, 0.0178, 0.2749]], "relaxed_in": "r²SCAN", "starting_structure": "a calculated one from the Materials Project"}, "values": {"infrared_active_lines": 44, "strongest_line_cm-1": 242, "its_intensity_km_per_mol": 766, "total_intensity_km_per_mol": 7111, "highest_polar_longitudinal_frequency_cm-1": 808, "lines": [{"frequency_cm-1": 76, "symmetry": "A2", "relative_intensity": null, "raman_active": true, "kinetic_energy": "Lu 91%"}, {"frequency_cm-1": 98, "symmetry": "B1 (∥ a)", "relative_intensity": 0, "raman_active": true, "kinetic_energy": "Lu 97%"}, {"frequency_cm-1": 108, "symmetry": "B1 (∥ a)", "relative_intensity": 0, "raman_active": true, "kinetic_energy": "Lu 96%"}, {"frequency_cm-1": 109, "symmetry": "A1 (∥ c)", "relative_intensity": 0, "raman_active": true, "kinetic_energy": "Lu 93%"}, {"frequency_cm-1": 112, "symmetry": "B2 (∥ b)", "relative_intensity": 2, "raman_active": true, "kinetic_energy": "Lu 97%"}, {"frequency_cm-1": 115, "symmetry": "A2", "relative_intensity": null, "raman_active": true, "kinetic_energy": "Lu 97%"}, {"frequency_cm-1": 126, "symmetry": "A1 (∥ c)", "relative_intensity": 0, "raman_active": true, "kinetic_energy": "Lu 99%"}, {"frequency_cm-1": 131, "symmetry": "A2", "relative_intensity": null, "raman_active": true, "kinetic_energy": "Lu 92%"}, {"frequency_cm-1": 131, "symmetry": "B2 (∥ b)", "relative_intensity": 0, "raman_active": true, "kinetic_energy": "Lu 98%"}, {"frequency_cm-1": 142, "symmetry": "A1 (∥ c)", "relative_intensity": 0, "raman_active": true, "kinetic_energy": "Lu 88%"}, {"frequency_cm-1": 143, "symmetry": "A2", "relative_intensity": null, "raman_active": true, "kinetic_energy": "Lu 95%"}, {"frequency_cm-1": 173, "symmetry": "A1 (∥ c)", "relative_intensity": 36, "raman_active": true, "kinetic_energy": "O 83%", "motion": "stretches Lu–O"}, {"frequency_cm-1": 175, "symmetry": "B2 (∥ b)", "relative_intensity": 1, "raman_active": true, "kinetic_energy": "Lu 87%"}, {"frequency_cm-1": 178, "symmetry": "B2 (∥ b)", "relative_intensity": 1, "raman_active": true, "kinetic_energy": "Lu 96%"}, {"frequency_cm-1": 183, "symmetry": "B1 (∥ a)", "relative_intensity": 20, "raman_active": true, "kinetic_energy": "Lu 71%, O 20%"}, {"frequency_cm-1": 210, "symmetry": "A1 (∥ c)", "relative_intensity": 0, "raman_active": true, "kinetic_energy": "Lu 93%"}, {"frequency_cm-1": 217, "symmetry": "A2", "relative_intensity": null, "raman_active": true, "kinetic_energy": "O 66%, Al 20%"}, {"frequency_cm-1": 237, "symmetry": "B1 (∥ a)", "relative_intensity": 71, "raman_active": true, "kinetic_energy": "Lu 42%, O 40%, Al 18%"}, {"frequency_cm-1": 242, "symmetry": "B2 (∥ b)", "relative_intensity": 100, "raman_active": true, "kinetic_energy": "O 54%, Al 26%, Lu 20%", "motion": "shifts AlO₄ groups"}, {"frequency_cm-1": 255, "symmetry": "B1 (∥ a)", "relative_intensity": 3, "raman_active": true, "kinetic_energy": "O 97%", "motion": "turns AlO₄ groups"}, {"frequency_cm-1": 262, "symmetry": "A1 (∥ c)", "relative_intensity": 1, "raman_active": true, "kinetic_energy": "O 65%, Al 23%"}, {"frequency_cm-1": 269, "symmetry": "A2", "relative_intensity": null, "raman_active": true, "kinetic_energy": "O 82%, Al 16%", "motion": "turns AlO₄ groups"}, {"frequency_cm-1": 287, "symmetry": "A1 (∥ c)", "relative_intensity": 30, "raman_active": true, "kinetic_energy": "O 72%, Al 17%", "motion": "stretches Lu–O"}, {"frequency_cm-1": 295, "symmetry": "B2 (∥ b)", "relative_intensity": 0, "raman_active": true, "kinetic_energy": "O 60%, Al 27%", "motion": "shifts AlO₄ groups"}, {"frequency_cm-1": 320, "symmetry": "A2", "relative_intensity": null, "raman_active": true, "kinetic_energy": "O 91%", "motion": "turns AlO₄ groups"}, {"frequency_cm-1": 334, "symmetry": "A1 (∥ c)", "relative_intensity": 56, "raman_active": true, "kinetic_energy": "O 81%", "motion": "stretches Lu–O"}, {"frequency_cm-1": 338, "symmetry": "B1 (∥ a)", "relative_intensity": 23, "raman_active": true, "kinetic_energy": "O 94%", "motion": "stretches Lu–O"}, {"frequency_cm-1": 361, "symmetry": "B2 (∥ b)", "relative_intensity": 38, "raman_active": true, "kinetic_energy": "O 93%", "motion": "stretches Lu–O"}, {"frequency_cm-1": 368, "symmetry": "B1 (∥ a)", "relative_intensity": 25, "raman_active": true, "kinetic_energy": "O 96%", "motion": "stretches Lu–O"}, {"frequency_cm-1": 377, "symmetry": "A2", "relative_intensity": null, "raman_active": true, "kinetic_energy": "O 97%", "motion": "stretches Lu–O"}, {"frequency_cm-1": 378, "symmetry": "B2 (∥ b)", "relative_intensity": 10, "raman_active": true, "kinetic_energy": "O 97%", "motion": "stretches Lu–O"}, {"frequency_cm-1": 378, "symmetry": "A1 (∥ c)", "relative_intensity": 11, "raman_active": true, "kinetic_energy": "O 98%", "motion": "stretches Lu–O"}, {"frequency_cm-1": 387, "symmetry": "B1 (∥ a)", "relative_intensity": 0, "raman_active": true, "kinetic_energy": "O 98%", "motion": "turns AlO₄ groups"}, {"frequency_cm-1": 395, "symmetry": "A2", "relative_intensity": null, "raman_active": true, "kinetic_energy": "O 99%", "motion": "stretches Lu–O"}, {"frequency_cm-1": 406, "symmetry": "B1 (∥ a)", "relative_intensity": 78, "raman_active": true, "kinetic_energy": "O 84%, Al 15%", "motion": "bends AlO₄ groups"}, {"frequency_cm-1": 408, "symmetry": "B2 (∥ b)", "relative_intensity": 73, "raman_active": true, "kinetic_energy": "O 76%, Al 23%", "motion": "bends AlO₄ groups"}, {"frequency_cm-1": 411, "symmetry": "A1 (∥ c)", "relative_intensity": 61, "raman_active": true, "kinetic_energy": "O 86%", "motion": "stretches Lu–O"}, {"frequency_cm-1": 429, "symmetry": "A2", "relative_intensity": null, "raman_active": true, "kinetic_energy": "O 90%", "motion": "stretches Lu–O"}, {"frequency_cm-1": 444, "symmetry": "A1 (∥ c)", "relative_intensity": 7, "raman_active": true, "kinetic_energy": "O 97%", "motion": "stretches Lu–O"}, {"frequency_cm-1": 452, "symmetry": "B1 (∥ a)", "relative_intensity": 20, "raman_active": true, "kinetic_energy": "O 96%", "motion": "stretches Lu–O"}, {"frequency_cm-1": 468, "symmetry": "A2", "relative_intensity": null, "raman_active": true, "kinetic_energy": "O 93%", "motion": "bends AlO₄ groups"}, {"frequency_cm-1": 470, "symmetry": "B2 (∥ b)", "relative_intensity": 0, "raman_active": true, "kinetic_energy": "O 99%", "motion": "stretches Lu–O"}, {"frequency_cm-1": 493, "symmetry": "A1 (∥ c)", "relative_intensity": 34, "raman_active": true, "kinetic_energy": "O 73%, Al 27%", "motion": "bends AlO₄ groups"}, {"frequency_cm-1": 515, "symmetry": "B2 (∥ b)", "relative_intensity": 2, "raman_active": true, "kinetic_energy": "O 82%, Al 15%", "motion": "bends AlO₄ groups"}, {"frequency_cm-1": 551, "symmetry": "B1 (∥ a)", "relative_intensity": 0, "raman_active": true, "kinetic_energy": "O 84%", "motion": "stretches Lu–O"}, {"frequency_cm-1": 558, "symmetry": "B2 (∥ b)", "relative_intensity": 0, "raman_active": true, "kinetic_energy": "O 94%", "motion": "stretches Lu–O"}, {"frequency_cm-1": 595, "symmetry": "A1 (∥ c)", "relative_intensity": 5, "raman_active": true, "kinetic_energy": "O 98%", "motion": "stretches Lu–O"}, {"frequency_cm-1": 621, "symmetry": "A2", "relative_intensity": null, "raman_active": true, "kinetic_energy": "O 98%", "motion": "stretches Lu–O"}, {"frequency_cm-1": 650, "symmetry": "B2 (∥ b)", "relative_intensity": 0, "raman_active": true, "kinetic_energy": "O 93%", "motion": "stretches Lu–O"}, {"frequency_cm-1": 677, "symmetry": "A1 (∥ c)", "relative_intensity": 19, "raman_active": true, "kinetic_energy": "O 94%", "motion": "stretches Al–O"}, {"frequency_cm-1": 683, "symmetry": "B2 (∥ b)", "relative_intensity": 15, "raman_active": true, "kinetic_energy": "O 85%", "motion": "stretches Al–O"}, {"frequency_cm-1": 690, "symmetry": "B1 (∥ a)", "relative_intensity": 65, "raman_active": true, "kinetic_energy": "O 71%, Al 29%", "motion": "stretches Al–O antisymmetrically"}, {"frequency_cm-1": 697, "symmetry": "B2 (∥ b)", "relative_intensity": 56, "raman_active": true, "kinetic_energy": "O 72%, Al 28%", "motion": "stretches Al–O antisymmetrically"}, {"frequency_cm-1": 713, "symmetry": "A1 (∥ c)", "relative_intensity": 0, "raman_active": true, "kinetic_energy": "O 61%, Al 39%", "motion": "stretches Al–O antisymmetrically"}, {"frequency_cm-1": 725, "symmetry": "A2", "relative_intensity": null, "raman_active": true, "kinetic_energy": "O 64%, Al 36%", "motion": "stretches Al–O antisymmetrically"}, {"frequency_cm-1": 747, "symmetry": "A1 (∥ c)", "relative_intensity": 60, "raman_active": true, "kinetic_energy": "O 60%, Al 40%", "motion": "stretches Al–O antisymmetrically"}, {"frequency_cm-1": 768, "symmetry": "B2 (∥ b)", "relative_intensity": 0, "raman_active": true, "kinetic_energy": "O 65%, Al 35%", "motion": "stretches Al–O antisymmetrically"}]}, "ground_state": {"method": "r²SCAN", "program": "dft", "energy_above_hull_meV_per_atom": 30, "magnetic_order": "none"}, "notes_on_the_results": {"notes": ["The Born charges, as means over directions and each element's atoms, are 3.66 for Lu, 2.59 for Al and −2.26 for O. A line's dipole needn't follow from the mean Born charges, since their principal values run from −2.77 to −1.88 for O."]}, "run_times": {"this_property": ["r²SCAN DFPT Γ-point phonons, permittivity and Born charges with their ground state (20 atoms, 48 k-points, further k-points of its own for the field's response): 64 s on 16 vCPUs (AMD EPYC)."]}}